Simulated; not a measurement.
{"material": "amorphous SiO₂/largely crystalline HfO₂ with an oxide layer of 50% B and 50% Ra", "family": "dipole layers between amorphous silica and largely crystalline hafnia", "design": {"dopant": "Ra", "codopant": "B", "share": 50}, "added_cations_1e14_per_cm2": {"B": 3.63, "Ra": 3.63}, "method": "Learned potentials made this structure. NEP89 quenched the two films, and PET-MAD relaxed them, and then, with every mass set to 25 u, melted the middle of the stack at 5000 K, held it at 3200 K for 4.5 ps, cooled it to 1400 K in 9 ps and then to 100 K, and relaxed it. r²SCAN at 500 eV (PAW, Γ point, dipole correction) then relaxed it for up to 12 steps, towards 0.12 eV/Å. Atoms tagged 0 stayed where the potentials put them, and those tagged 2 moved as one body. The undoped stacks' and crystalline oxides' values were calculated beforehand in the DFT code, with the same PAW files. A threshold shift is the vacuum step of a blank, which is the same stack with a layer of HfO₂, less this stack's.", "check_against_measurements": "This method missed its check: for six elements, differences between mean shifts were 0.32 V off, where 0.25 was allowed and predicting no change gives 0.44. That supports a large change's direction, and not its size. The other quantities are unchecked. No measured shift was compared for B. No measured shift was compared for Ra.", "limits": "There is no silicon channel, gate metal or fixed charge, and the layer was put at the interface by hand. The potentials have no explicit long-range electrostatics. PET-MAD's energies favour large dipoles more than r²SCAN's do, so it probably exaggerates differences between layers. The slab's free faces can set its gap. The melt's height is fixed by an assumed volume for each oxide, which the added thickness mostly repeats.", "note": "This is one small glass. Its step scatters from glass to glass by 0.6 to 1.2 V, depending on the layer, so only the mean of many is a prediction. A state's shares are as the DFT code divides it among the atoms, and another division would give other shares.", "zero_of_the_shifts": "The blank only adds HfO₂ to HfO₂, which should shift nothing, yet its vacuum step lies 0.26 ± 0.05 V from that of the stack with no layer, for an unknown cause. So the zero of these shifts is unsure by about that much, and those from the blank were mostly more negative than the measured ones.", "threshold_shift_of_all_cells_V": {"mean": -0.933, "standard_error": 0.08, "cells": 128, "mean_from_the_stack_with_no_layer": -0.669}, "r2SCAN": {"vacuum_step_hafnia_less_silica_eV": -0.522, "slab_gap_eV": 4.305, "highest_filled_state_shares": {"O": 0.96, "Si": 0.0, "Hf": 0.04, "Ra": 0.0, "B": 0.0}, "lowest_empty_state_shares": {"O": 0.45, "Si": 0.02, "Hf": 0.5, "Ra": 0.02, "B": 0.02}, "threshold_shift_V": -1.863, "largest_force_left_eV_per_angstrom": 0.236, "dopants": {"B": {"effective_coordination_number": 2.96, "oxygen_bond_angstrom": 1.367, "share_of_its_oxygens_on_Si": 0.58, "share_of_its_oxygens_on_Hf": 0.5}, "Ra": {"effective_coordination_number": 7.83, "oxygen_bond_angstrom": 2.869, "share_of_its_oxygens_on_Si": 0.07, "share_of_its_oxygens_on_Hf": 0.97}}, "Si_O_Si_bridges": 43, "oxygens_on_one_Si": 10, "O_O_bonds": 0}, "structure_from_the_learned_potentials": {"cell_angstrom": [10.5, 10.5, 29.0], "elements": "O Si Si Si O O O Si O O O Si Si O Si O Si Si Si O Si O O Si O O O Si Si O O O O O Si O O Si O O Si O O O O Si O O Si O O O O Si O Si O O O Si Si O O Si O O O O O O O O Hf O O Hf O O O O Hf O O Hf Hf O Hf O O O Hf O Hf O O O O O Hf O Hf O O O Hf O O Hf O O Hf Hf O O Hf O O O O Hf Hf O O O O Hf O Hf O O Hf O O O Hf O O O Hf O Hf O O Hf Ra O B O O O O B O B O B Ra Ra O O O Ra", "tags": "111000111110010001101110010110011100010110000011001010110000011100100001212122111212211222111112212121112212111121222211221111222212112222221121111111111111111111", "positions_angstrom": [[3.886, 3.552, 12.338], [4.182, 4.624, 11.172], [6.508, 7.268, 8.999], [1.159, 3.825, 5.797], [6.919, 7.622, 5.813], [6.469, 1.469, 6.034], [10.142, 4.124, 9.74], [9.199, 3.484, 10.905], [0.758, 9.193, 14.173], [9.749, 0.546, 10.038], [2.782, 8.088, 10.095], [8.874, 3.632, 6.122], [10.361, 4.846, 8.298], [4.218, 2.381, 14.634], [3.841, 4.795, 5.601], [1.033, 4.197, 7.384], [7.846, 0.888, 6.712], [8.156, 0.845, 9.857], [3.19, 9.676, 9.943], [4.77, 3.497, 5.202], [7.168, 5.699, 11.412], [1.892, 2.335, 13.407], [4.717, 7.569, 14.394], [8.081, 8.376, 6.696], [1.217, 0.791, 8.034], [8.282, 4.578, 11.65], [1.856, 8.238, 7.214], [2.612, 7.297, 11.491], [0.522, 10.459, 9.238], [8.982, 2.022, 6.416], [10.392, 9.069, 8.666], [5.629, 5.228, 11.534], [5.758, 8.192, 10.118], [7.443, 6.789, 12.577], [2.26, 1.358, 6.931], [3.602, 4.779, 7.2], [3.718, 9.927, 8.424], [0.282, 2.449, 13.472], [2.317, 4.683, 5.008], [8.12, 2.389, 10.364], [3.151, 3.269, 13.727], [7.567, 8.204, 8.256], [1.594, 2.268, 5.782], [10.159, 4.002, 5.171], [4.715, 6.122, 5.279], [6.066, 3.047, 6.085], [3.037, 5.763, 11.29], [7.134, 10.417, 10.769], [0.318, 7.854, 7.69], [0.245, 6.421, 8.464], [1.766, 10.378, 10.293], [8.157, 9.908, 6.155], [3.385, 0.194, 15.344], [4.162, 3.597, 8.142], [10.185, 2.955, 12.076], [5.826, 9.495, 11.103], [7.372, 3.883, 5.561], [3.384, 2.216, 7.743], [7.768, 0.681, 8.297], [3.17, 9.232, 7.048], [5.41, 7.195, 6.289], [4.107, 3.945, 9.714], [7.33, 6.186, 9.875], [0.56, 7.591, 13.726], [5.585, 6.609, 7.804], [2.811, 0.039, 6.155], [4.402, 10.248, 10.861], [9.612, 7.793, 6.569], [8.996, 4.578, 7.445], [4.389, 8.449, 6.357], [5.712, 3.369, 7.657], [10.249, 0.878, 13.58], [4.295, 10.482, 23.563], [0.992, 8.636, 17.861], [5.767, 10.483, 22.178], [0.792, 10.281, 19.462], [3.002, 8.74, 23.935], [8.288, 6.981, 21.984], [3.494, 3.433, 17.287], [6.858, 8.774, 20.311], [0.142, 3.122, 19.67], [8.291, 3.482, 21.985], [7.452, 0.023, 17.917], [4.295, 3.483, 23.566], [6.879, 5.235, 22.469], [6.932, 1.644, 20.316], [5.807, 7.182, 19.623], [5.762, 6.984, 22.176], [0.196, 1.732, 23.986], [0.196, 8.734, 23.988], [5.216, 3.477, 16.315], [9.726, 1.227, 19.201], [6.793, 3.585, 19.712], [4.735, 3.46, 19.635], [4.516, 8.612, 18.83], [3.042, 10.484, 21.977], [5.443, 8.731, 23.991], [3.22, 8.181, 16.586], [9.547, 3.482, 23.566], [6.753, 5.477, 20.353], [1.629, 5.237, 22.464], [8.844, 3.85, 19.357], [6.665, 3.779, 17.727], [9.64, 9.202, 19.792], [1.632, 1.735, 22.462], [0.511, 6.986, 22.173], [1.919, 8.741, 20.234], [6.882, 1.733, 22.471], [5.056, 5.582, 16.281], [9.389, 5.411, 16.628], [0.684, 4.764, 16.207], [3.421, 6.421, 15.533], [5.767, 3.484, 22.179], [3.975, 6.185, 19.323], [1.631, 8.735, 22.461], [0.516, 10.484, 22.172], [0.194, 5.234, 23.988], [5.44, 5.234, 23.992], [1.511, 1.646, 20.313], [3.142, 4.411, 18.957], [9.545, 6.983, 23.565], [8.293, 10.477, 21.985], [2.195, 5.861, 17.329], [1.299, 6.679, 14.86], [6.927, 4.004, 15.261], [8.089, 10.444, 19.744], [3.04, 3.485, 21.982], [9.55, 10.481, 23.565], [8.254, 5.235, 23.939], [8.256, 1.735, 23.94], [1.88, 9.797, 16.441], [3.0, 5.239, 23.935], [2.846, 4.567, 14.665], [2.121, 0.413, 17.995], [6.881, 8.733, 22.469], [3.036, 6.992, 21.979], [0.515, 3.485, 22.173], [3.004, 1.736, 23.934], [4.292, 6.985, 23.564], [5.444, 1.733, 23.991], [2.74, 7.712, 18.612], [0.651, 3.492, 17.749], [8.254, 8.732, 23.942], [7.362, 5.59, 16.353], [4.254, 0.788, 19.667], [5.771, 9.003, 12.7], [8.153, 7.013, 13.724], [1.411, 4.767, 20.077], [1.166, 7.364, 12.233], [9.491, 7.297, 13.647], [5.255, 1.328, 16.365], [0.168, 10.438, 14.468], [3.59, 8.105, 12.47], [4.728, 8.213, 13.201], [7.553, 7.007, 14.957], [4.238, 1.208, 15.453], [8.739, 1.981, 16.671], [5.991, 9.105, 16.37], [0.186, 0.235, 15.793], [6.898, 6.884, 17.974], [0.011, 3.397, 14.784], [9.555, 6.625, 19.564]]}, "structure_after_r2SCAN": {"cell_angstrom": [10.5, 10.5, 29.0], "elements": "O Si Si Si O O O Si O O O Si Si O Si O Si Si Si O Si O O Si O O O Si Si O O O O O Si O O Si O O Si O O O O Si O O Si O O O O Si O Si O O O Si Si O O Si O O O O O O O O Hf O O Hf O O O O Hf O O Hf Hf O Hf O O O Hf O Hf O O O O O Hf O Hf O O O Hf O O Hf O O Hf Hf O O Hf O O O O Hf Hf O O O O Hf O Hf O O Hf O O O Hf O O O Hf O Hf O O Hf Ra O B O O O O B O B O B Ra Ra O O O Ra", "tags": "111000111110010001101110010110011100010110000011001010110000011100100001212122111212211222111112212121112212111121222211221111222212112222221121111111111111111111", "positions_angstrom": [[3.894, 3.445, 12.274], [4.289, 4.545, 11.18], [6.528, 7.236, 8.99], [1.159, 3.825, 5.797], [6.919, 7.622, 5.813], [6.469, 1.469, 6.034], [10.201, 4.082, 9.713], [9.265, 3.413, 10.871], [0.946, 8.985, 13.898], [9.77, 0.548, 10.017], [2.934, 8.042, 9.961], [8.874, 3.632, 6.122], [10.361, 4.846, 8.298], [4.311, 2.053, 14.422], [3.841, 4.795, 5.601], [1.033, 4.197, 7.384], [7.846, 0.888, 6.712], [8.176, 0.837, 9.848], [3.236, 9.653, 9.937], [4.77, 3.497, 5.202], [7.258, 5.615, 11.351], [1.969, 1.945, 13.142], [4.829, 7.191, 14.009], [8.081, 8.376, 6.696], [1.217, 0.791, 8.034], [8.425, 4.553, 11.622], [1.856, 8.238, 7.214], [2.706, 7.276, 11.36], [0.545, 10.443, 9.244], [8.982, 2.022, 6.416], [10.392, 9.069, 8.666], [5.775, 5.021, 11.548], [5.802, 8.161, 10.11], [7.574, 6.79, 12.406], [2.26, 1.358, 6.931], [3.602, 4.779, 7.2], [3.718, 9.927, 8.424], [0.358, 2.115, 13.298], [2.317, 4.683, 5.008], [8.126, 2.389, 10.314], [3.172, 2.903, 13.592], [7.567, 8.204, 8.256], [1.594, 2.268, 5.782], [10.159, 4.002, 5.171], [4.715, 6.122, 5.279], [6.066, 3.047, 6.085], [3.264, 5.778, 11.299], [7.173, 10.406, 10.762], [0.318, 7.854, 7.69], [0.245, 6.421, 8.464], [1.788, 10.304, 10.29], [8.157, 9.908, 6.155], [3.745, -0.248, 15.006], [4.162, 3.597, 8.142], [10.238, 2.739, 11.956], [5.866, 9.479, 11.076], [7.372, 3.883, 5.561], [3.384, 2.216, 7.743], [7.768, 0.681, 8.297], [3.17, 9.232, 7.048], [5.41, 7.195, 6.289], [4.132, 3.92, 9.705], [7.32, 6.09, 9.8], [0.731, 7.43, 13.398], [5.585, 6.609, 7.804], [2.811, 0.039, 6.155], [4.458, 10.26, 10.813], [9.612, 7.793, 6.569], [8.996, 4.578, 7.445], [4.389, 8.449, 6.357], [5.712, 3.369, 7.657], [10.274, 0.578, 13.442], [4.716, 9.9, 23.264], [1.331, 8.214, 17.548], [6.188, 9.901, 21.879], [1.193, 9.72, 19.155], [3.423, 8.158, 23.636], [8.708, 6.399, 21.684], [3.827, 3.083, 17.166], [7.236, 8.181, 20.013], [0.49, 2.524, 19.416], [8.711, 2.9, 21.686], [7.785, -0.547, 17.652], [4.716, 2.9, 23.266], [7.3, 4.653, 22.17], [7.374, 1.057, 20.038], [6.154, 6.596, 19.333], [6.183, 6.402, 21.876], [0.617, 1.15, 23.687], [0.616, 8.152, 23.689], [5.493, 3.106, 16.067], [10.128, 0.646, 18.937], [7.203, 3.007, 19.446], [5.177, 2.679, 19.452], [4.856, 7.966, 18.546], [3.462, 9.901, 21.678], [5.864, 8.149, 23.692], [3.56, 7.734, 16.316], [9.968, 2.9, 23.267], [7.129, 4.888, 20.068], [2.049, 4.655, 22.165], [9.2, 3.244, 19.016], [6.909, 3.417, 17.5], [10.05, 8.636, 19.511], [2.053, 1.152, 22.163], [0.932, 6.404, 21.874], [2.3, 8.158, 19.924], [7.303, 1.15, 22.172], [5.219, 5.105, 15.765], [9.713, 4.931, 16.452], [1.019, 4.181, 16.086], [3.553, 6.044, 15.194], [6.188, 2.902, 21.88], [4.308, 5.537, 19.002], [2.052, 8.153, 22.162], [0.937, 9.902, 21.873], [0.614, 4.652, 23.689], [5.861, 4.652, 23.692], [1.943, 1.114, 20.012], [3.598, 3.695, 18.996], [9.966, 6.401, 23.266], [8.714, 9.894, 21.686], [2.332, 5.529, 16.954], [1.677, 6.54, 14.334], [7.271, 3.523, 15.048], [8.492, 9.853, 19.435], [3.46, 2.903, 21.682], [9.97, 9.898, 23.266], [8.674, 4.653, 23.64], [8.677, 1.153, 23.641], [2.24, 9.376, 16.144], [3.42, 4.657, 23.636], [2.713, 4.1, 14.591], [2.62, -0.126, 17.72], [7.301, 8.151, 22.17], [3.456, 6.41, 21.68], [0.935, 2.903, 21.874], [3.424, 1.154, 23.635], [4.713, 6.403, 23.265], [5.864, 1.15, 23.692], [3.058, 7.122, 18.289], [0.984, 2.868, 17.508], [8.674, 8.15, 23.642], [7.749, 5.104, 16.11], [4.776, 0.029, 19.414], [5.784, 8.939, 12.633], [8.344, 6.816, 13.55], [1.742, 4.213, 19.839], [1.169, 7.284, 11.837], [9.664, 7.133, 13.463], [5.618, 0.95, 15.94], [0.394, 10.192, 14.289], [3.526, 8.208, 12.391], [4.731, 8.096, 13.034], [7.802, 6.609, 14.774], [4.537, 0.82, 15.127], [8.936, 1.56, 16.435], [6.249, 8.607, 16.051], [0.578, -0.006, 15.594], [7.192, 6.342, 17.679], [0.119, 2.992, 14.623], [9.904, 6.102, 19.244]]}, "run_times": ["melt and quench of 2 cells with the learned potential PET-MAD, 64 runs (162 atoms): 3,363 to 5,382 s each on 4 vCPUs (AMD EPYC).", "r²SCAN relaxation, 128 runs (162 atoms): 277 to 1,927 s each on 16 vCPUs (AMD EPYC, Intel Xeon).", "HSE06 single point, 4 runs (162 atoms): 402 to 919 s each on 16 vCPUs (AMD EPYC, Intel Xeon)."]}